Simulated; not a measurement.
{"formula": "Fe2Ni8Pd", "space_group": "C2/m", "property": "electric field gradients and quadrupole couplings", "method": {"name": "r²SCAN", "program": "our DFT code", "known_error": "In our tests on 74 crystals, none a known magnet or with a U, 83 quadrupole couplings lay typically 10% from the measured ones, but small ones can be far off, and in four salts with nearly degenerate d orbitals Fe's Mössbauer splittings were mostly 1.6 to 3 times too large."}, "notes": ["The gradients are for atoms at rest. Vzz is the tensor's principal value of largest size. A coupling is the size of eQVzz/h, for the isotope's tabulated quadrupole moment Q (Stone, IAEA, INDC(NDS)-0833, 2021). A site's number counts its element's sites in the structure's order.", "The gradient at Pd is what is left of large parts that cancel. In our repeats of gradients over 0.3 × 10²¹ V/m² that passed our other checks, our DFT code's and VASP's sizes differed by over a quarter at 3 of 36 sites of Pd and 12 of 55 of Pt.", "The gradient at Ni1, Ni2, Ni3 and Ni4 is less sure than the known error says. In our repeats of gradients over 0.3 × 10²¹ V/m² that passed our other checks, our DFT code's and VASP's sizes differed by over a quarter at 17 of 48 sites of Ni and 12 of 44 of Ir, against 4% of all others.", "The gradients are those of the magnetic state, whose order, uneven filling of the orbitals or slight distortion can give a site a gradient or an asymmetry that the structure's symmetry forbids. Where it makes a site's atoms differ, the largest is given. An NQR line leaves out the hyperfine field of that order, which would split it.", "The remaining notes are on the crystal's structure and ground state.", "r²SCAN puts the magnetic metals Cr, Fe and Co too low in energy beside many of their compounds, so one that has been made can seem unstable, most of all where that element is among its competing phases.", "r²SCAN can give a metal moments that are too large, or that the real one lacks, and can choose the wrong order."], "caution": "Some of these results are doubtful; see the notes after them.", "values": {"sites": {"Fe": {"Vzz_1e21_V_per_m2": -0.15, "asymmetry": 0.02}, "Ni1": {"Vzz_1e21_V_per_m2": -1.14, "asymmetry": 0.55, "Vzz_axis": "at 33° to its shortest bond (to Ni)", "isotope": "61Ni", "quadrupole_coupling_size_MHz": 4.47, "highest_NQR_line_MHz": 2.35}, "Ni2": {"Vzz_1e21_V_per_m2": -1.62, "asymmetry": 0.48, "Vzz_axis": "at 48° to its shortest bond (to Fe)", "isotope": "61Ni", "quadrupole_coupling_size_MHz": 6.35, "highest_NQR_line_MHz": 3.29}, "Ni3": {"Vzz_1e21_V_per_m2": 2.02, "asymmetry": 0.78, "Vzz_axis": "along c", "isotope": "61Ni", "quadrupole_coupling_size_MHz": 7.92, "highest_NQR_line_MHz": 4.34}, "Ni4": {"Vzz_1e21_V_per_m2": -1.75, "asymmetry": 0.09, "Vzz_axis": "at 45° to its shortest bond (to Fe)", "isotope": "61Ni", "quadrupole_coupling_size_MHz": 6.87, "highest_NQR_line_MHz": 3.44}, "Pd": {"Vzz_1e21_V_per_m2": -0.72, "asymmetry": 0.21, "isotope": "105Pd", "quadrupole_coupling_size_MHz": 11.4, "highest_NQR_line_MHz": 3.4}}}, "structure": {"cell": {"a": 12.793, "b": 3.543, "c": 5.665, "beta": 106.05}, "sites": [["Fe", "4i", 0.2743, 0, 0.3522], ["Ni", "4i", 0.0934, 0, 0.4608], ["Ni", "4i", 0.1828, 0, 0.9073], ["Ni", "4i", 0.3574, 0, 0.8033], ["Ni", "4i", 0.4534, 0, 0.281], ["Pd", "2a", 0, 0, 0]], "relaxed_in": "r²SCAN", "starting_structure": "a calculated one from the Alexandria database"}, "ground_state": {"method": "r²SCAN", "program": "our DFT code", "energy_above_hull_meV_per_atom": 60, "magnetic_order": "ferromagnetic"}, "notes_on_the_results": {"notes": ["By Löwdin's projections, Ni2's d orbitals hold 8.82 electrons, and dxy + dx²−y² − (dxz + dyz)/2 − dz² is −0.04, with z along the axis of Vzz; Ni3's d orbitals hold 8.81 electrons, and dxy + dx²−y² − (dxz + dyz)/2 − dz² is +0.04, with z along the axis of Vzz; Ni4's d orbitals hold 8.81 electrons, and dxy + dx²−y² − (dxz + dyz)/2 − dz² is −0.04, with z along the axis of Vzz. These counts move charge from anions to cations, so they compare only between sites with like neighbours, and to about 0.03 electron. A positive imbalance makes Vzz more positive, but uneven p orbitals, which aren't counted, often outweigh it.", "At Fe and Pd, a coarser mesh of k-points may change the gradient by up to a quarter, or by 0.04 × 10²¹ V/m² where it is small."]}, "run_times": {"this_property": ["Our DFT code, r²SCAN single point with electric field gradients, 2 runs (11 atoms, spin-polarised): 2.5 min (800 k-points) and 3.6 min (1,617 k-points) on 16 vCPUs (Intel Xeon).", "Our DFT code, r²SCAN single point (11 atoms, 800 k-points, spin-polarised): 1.9 min on 16 vCPUs (Intel Xeon).", "Together these used 2.1 vCPU-hours."]}}